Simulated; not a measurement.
{"film": "amorphous In₂O₃ (in cells of 150 atoms)", "defect": "one added H", "series": "Added H atoms in amorphous In₂O₃ (in cells of 150 atoms), from site to site", "method": "Plane-wave PAW DFT in our DFT code, at the one k-point (¼, ¼, ¼) and at the film's own fixed lattice. r²SCAN found the structures, with the middle of a smooth cutoff at 330 eV in the searches and then at 540 eV. HSE06, DD-PBE0 and HISS are single points at those structures, at 510 eV. DD-PBE0 has 1/ε∞ = 0.238 of exact exchange, by the film's calculated ε∞, and HISS is a double range-separated hybrid. An even number of electrons was relaxed without spin, and then tested for a lower magnetic state in r²SCAN, but in the hybrids only at saddles with a narrow gap. \"HSE06, relaxed\" is no single point, but has each structure converged again in HSE06. At each charge DFT relaxed starting structures about the site, and for a full shell that stayed there a learned potential proposed more. The lowest form at the site was taken, which needn't be the lowest in the cell. Where hops were searched, it then settled, step by step, into any lower minimum that it reaches with its electrons kept, either over less than 0.2 eV or, if that minimum is no hop away, by a way no higher than its lowest hop. Values are for the settled form unless they say otherwise. H was searched throughout one sphere, of radius 3.5 Å about an O, so its forms lie at different places. At +1 it's a hydroxyl. At −1 it was searched as H⁻ on metal, and separately as a hydroxyl beside two electrons that metals trap within 4.2 Å of the H, and a level takes the lower of those in each method unless it says otherwise. That second search mostly began by drawing two metals together as the O between them made way, or by making room for a lone pair on any Sn, Sb or Ge. It had no learned potential, hops or settling, so how fast its form arises is unknown, and charge 0 wasn't started from it. A formation energy has the Fermi level at the conduction edge, counts O from ½O₂ and H from ½H₂ at rest, and has Kumagai and Oba's correction for a charge's images. A level (q/q′) is the Fermi level at which those charges tie. Levels are counted from the same method's conduction edge in the perfect cell, with its atoms at rest, so a negative one is in the gap and a positive one in the band. That edge is at Γ, from a 2×2×2 mesh. Electrons that spread over more than a quarter of the atoms are the band's, and give no value. Atoms' shares and charges, lengths and harmonic wavenumbers are r²SCAN's. A free energy adds the ideal gas and three modes for each atom that comes or goes, and no other change in the film's vibrations or edges. To see whether the glass itself had relaxed, each full shell's form was undone, with any missing O put back in the best of up to 25 holes. A form one hop away wasn't, and may include such a gain. It's the end of one of the lowest few hops, and others may end lower. A metal counts as bonded to O and to H within 2.65 and 2.45 Å for In. A bond to O is broken or made if it passes that by 0.15 Å on both sides. Coordinates are in Å from the O, the vacant site, the H or the middle of two H.", "film's_making": "The film is modelled by 6 cubic and periodic cells of 150 atoms, with no surface and no hydrogen of their own. They're fully oxidised (In at +3), so no cation dopes them, and they have no carriers. A learned potential cooled each from a melt, at 30 K/ps from 1,900 to 700 K, at no pressure. 6 more of this film's cells were dropped for beginning to crystallise. r²SCAN relaxed the cells to zero pressure, though a cube keeps a shear stress, mostly of 1 to 2 GPa, and aged them: it put a vacancy (neutral, and +2) or a proton at each O, or a hydride beside each metal atom, relaxed, undid that and relaxed again, and kept forms that were over 0.04 eV lower with no O–O or metal–metal bond. A wider search can still find lower ones. A sputtered or ALD film isn't made so, and its structure may differ.", "known_errors": "A random sample of defects was repeated, across some tens of amorphous oxides of In or Sn with various other cations. At the same structures, 34 r²SCAN levels differed in VASP by 0.03 eV, and 70 formation energies by 0.05 (root mean squares; 2 and 4% of the gap). From each method's conduction edge, 136 levels lay on average 0.53 eV higher in r²SCAN than in the RPA with G₀W₀'s edge, and 0.38 higher in HSE06 (20 and 14% of G₀W₀'s gap). DD-PBE0's and HISS's differed from the RPA's by 2 and 4% of it (root mean squares), though their gaps are 19 and 23% wider. None of those was a one-electron level, or that of a hydroxyl's own search. At 16 sites in ten oxides with other cations than In, Ga and Zn, about 50% more starts were added to r²SCAN's search for a hydroxyl at −1. Fourteen kept their energy within 0.05 eV. One came out 0.09 eV higher, and one 0.74 lower, which lowers its level by about a third of r²SCAN's gap. The following tests are of the same methods in amorphous In–Ga–Zn oxides. At 34 sites r²SCAN's search was repeated with twice the effort and another seed. Of their 60 forms, 49 kept their energy within 0.05 eV. Seven came out lower, by up to 0.4 eV (about 30% of r²SCAN's gap), and four higher, by up to 0.75. Forms in five compositions were relaxed again in cells eight times as large, in r²SCAN at the lower cutoff and with no new search. Some bare vacancies then gave their electrons to the band, and fell by 0.4 to 1.5 eV (30% of r²SCAN's gap or more), so the small cell can hold forms that a film wouldn't. They were all three neutral ones whose filled level lay within 0.3 eV of the conduction edge, three of 13 from there to 0.7, and seven of nine at +1 within 0.6, but none of 13 deeper forms. With electrons kept at the defect, 39 levels moved by 0.05 eV (root mean square; 4% of that gap), and 81 formation energies by 0.06, but 20 others, in which more than five atoms move over 0.5 Å, by 0.18 (15%). Those tests were made before the hydroxyl was searched at −1. With about twice the starts its energy stayed within 0.05 eV at 17 of 24 sites, fell at six, by up to 0.3 eV (about 25% of r²SCAN's gap), and rose at one, by 0.4. A site then also starts from the whole cell's other minima, which lowered about one in eight, by a median of 0.3 eV and up to 1.2. Others may be missed by as much. In cells eight times as large, 20 forms with two electrons trapped beside one H were relaxed again too. Five of the nine whose filled level lay over r²SCAN's conduction edge or within 0.3 eV of it gave them to the band, but none of 11 deeper ones. With their electrons kept, their levels moved by 0.05 eV (root mean square; 3% of r²SCAN's gap). With the hydroxyl, 13 r²SCAN levels differed in VASP by 0.02 eV (2% of the gap), and 11 lay on average 0.57 eV over the RPA's, HSE06's 0.36 over, DD-PBE0's 0.04 under and HISS's 0.06 over (19, 12, 1 and 2% of G₀W₀'s gap). The correction for images puts its whole charge at the H, which by a model of two point charges lowers its level by about 0.02 eV.", "lab_check": "Nothing that this method gives for defects in this film has been checked against measurements. Against six measured amorphous oxides with Sn or Mg, HSE06's gaps were on average 31% too narrow, and HISS's and DD-PBE0's 12 and 15% off (root mean squares). What follows is of the same method in oxides of In, Ga and Zn alone. We found no measured thermodynamic level or formation energy of this defect in an amorphous film, so those and their trends with composition are unchecked. r²SCAN and HSE06 make H a shallow donor in crystalline ZnO, In₂O₃ and β-Ga₂O₃, as H or muonium is observed to be, while DD-PBE0 and HISS put its (+1/−1) level 0.3 eV under β-Ga₂O₃'s conduction edge. In dense amorphous InGaZnO₄ each method makes the lowest H⁺ stabler than the lowest H⁻ up to the conduction edge, in all eight cells, and in HSE06 no neutral atom was stable at any of 58 sites, as measured carriers and muons imply. A hydroxyl beside two trapped electrons, which was searched after that check, is stabler than the cell's lowest H⁺ at the edge in one of them in DD-PBE0 and HISS, and in none in r²SCAN or HSE06. With no bar set, H⁻'s filled level there (at the 50 or so sites where it stood out from the valence band) was on average 27% shallower in HSE06 than a measured state that grows with H but may be OH's, and 3 to 6% deeper in HISS and DD-PBE0. Five of hydrogen's harmonic wavenumbers in crystalline ZnO and In₂O₃ were 5.3% from measured ones in r²SCAN (root mean square, with the stretches' anharmonicity taken out), which just misses our bar of 5%. HSE06's gap of amorphous InGaZnO₄ is 21% under measured ones, and DD-PBE0's and HISS's are 8 to 9% over.", "cell": {"atoms": "In60 O90", "side_Å": 12.61, "film's_density_g/cm³": 7.01}, "site": "cell 2, site 129, an O that was chosen at random, apart from its cell's others", "cell's_gap_eV": {"r²SCAN": 0.78, "HSE06": 1.74, "DD-PBE0": 2.32, "HISS": 2.67, "HSE06, relaxed": 1.84}, "calculated_static_permittivity_in_the_correction": 16.6, "charges": [{"charge": "+1", "starting_structures": "53, of which 14 went to another place or bonding", "hydrogen_is": "a hydroxyl", "hydrogen": [{"nearest_O_Å": 0.976, "next_O_Å": 1.94, "between_those_O_Å": 2.91, "nearest_O's_metals": "In at 2.20 Å (5 O), In at 2.30 Å (5 O), In at 2.45 Å (6 O)", "Bader_charge_e": 0.57}], "from_the_chosen_site_Å": 2.74, "film's_change": {"furthest_move": "O by 0.51 Å", "move_over_0.5_Å": "1 O"}, "atoms_within_3.5_Å_xyz": "H 0.00 0.00 0.00; O 0.30 -0.90 -0.25; O -0.80 1.73 0.35; In -1.63 -1.57 -1.08; O 0.97 1.48 -1.87; In 1.27 2.30 0.19; O 2.61 0.37 0.22; In 2.01 -0.42 -1.70; In 2.10 -1.47 1.31; In -1.33 1.24 2.30; O -0.25 -0.42 2.94; O -1.74 -0.28 -2.65; O -1.93 -2.63 0.72; In -0.79 1.53 -2.98", "H's_wavenumbers_cm⁻¹": [3518, 1060, 761], "formation_energy_eV": {"r²SCAN": -1.72, "HSE06": -1.57, "DD-PBE0": -1.31, "HISS": -1.19, "HSE06, relaxed": -1.59}, "of_which_the_images'_correction_in_r²SCAN_eV": 0.09, "to_add_for_a_free_energy_eV": {"for its H, against 0.05 bar of H₂": {"100 °C": 0.45, "250 °C": 0.57}}}, {"charge": "0", "searched_without": "any start from the hydroxyl beside trapped electrons, which with one electron may be a form too, and the lowest", "starting_structures": "2, of which 2 gave electrons to the conduction band", "no_form": "r²SCAN found none here, and the hybrids weren't tried."}, {"charge": "−1", "searched_as": "H⁻ on metal", "starting_structures": "45, of which 16 gave electrons to the conduction band and 1 went to another place or bonding", "hydrogen_is": "H on metal", "hydrogen": [{"nearest_O_Å": 2.602, "its_metals": "In at 1.75 Å (5 O)", "Bader_charge_e": -0.37}], "from_the_chosen_site_Å": 2.1, "film's_change": {"furthest_move": "O by 0.87 Å", "move_over_0.5_Å": "2 O", "bonds_broken": "3 In–O", "bonds_made": "4 In–O"}, "atoms_within_3.5_Å_xyz": "H 0.00 0.00 0.00; In 0.00 1.30 -1.17; In -2.41 0.31 0.72; O -1.51 -1.35 1.63; O 1.67 1.91 0.73; O -2.20 0.78 -1.29; O -0.49 -2.06 -1.73; In 0.92 -2.64 -0.28; O 2.17 -1.21 -1.46; O -1.44 2.01 1.51; O -0.07 0.49 -3.26; In 0.51 2.25 2.41; O 1.80 2.03 -2.14", "H's_wavenumbers_cm⁻¹": [1619, 701, 590], "highest_filled_Kohn–Sham_level_with_over_8%_on_H,_where_near_or_over_the_valence_edge_eV": {"r²SCAN": -0.65, "HSE06": -1.45, "DD-PBE0": -2.03, "HISS": -2.24, "HSE06, relaxed": -1.54}, "formation_energy_eV": {"r²SCAN": 1.6, "HSE06": 1.4, "DD-PBE0": 1.15, "HISS": 0.88, "HSE06, relaxed": 1.36}, "of_which_the_images'_correction_in_r²SCAN_eV": 0.08, "to_add_for_a_free_energy_eV": {"for its H, against 0.05 bar of H₂": {"100 °C": 0.29}}}, {"charge": "−1", "searched_as": "a hydroxyl beside two trapped electrons", "starting_structures": "89, of which 70 gave electrons to the conduction band, 6 trapped their charge elsewhere in the film and 3 went to another place or bonding", "hydrogen_is": "a hydroxyl", "hydrogen": [{"nearest_O_Å": 0.968, "next_O_Å": 2.24, "between_those_O_Å": 3.08, "nearest_O's_metals": "In at 2.09 Å (6 O), In at 2.16 Å (5 O)", "Bader_charge_e": 0.58}], "trapped_electrons": {"of_the_highest_filled_level": "In with 4 O has 20% (and gains 0.59 e), In with 5 O has 11% (and gains 0.27 e)", "closest_of_those_metals": "In–In at 2.91 Å, against 3.43 in the perfect film"}, "from_the_chosen_site_Å": 2.45, "film's_change": {"furthest_move": "O by 2.04 Å", "move_over_0.5_Å": "1 O", "bonds_broken": "1 In–O"}, "atoms_within_3.5_Å_xyz": "H 0.00 0.00 0.00; O -0.88 -0.40 -0.04; O 1.58 0.80 1.38; O -0.42 2.44 -0.73; In -0.96 -1.79 -1.60; O 1.35 -2.08 -0.77; O -0.14 0.04 -2.65; In -1.69 -1.18 1.80; O -1.39 0.92 2.31; In 2.58 -1.01 0.76; In 1.81 2.62 0.34; In -1.36 2.74 1.15; O 1.37 -2.38 1.91; In -1.62 1.70 -2.46; In 0.63 0.80 3.27", "H's_wavenumbers_cm⁻¹": [3692, 858, 618], "trapped_electrons'_Kohn–Sham_level_eV": {"r²SCAN": 0.36, "HSE06": 0.06, "DD-PBE0": -0.48, "HISS": -0.22, "HSE06, relaxed": -0.17}, "formation_energy_eV": {"r²SCAN": 1.05, "HSE06": 1.0, "DD-PBE0": 0.75, "HISS": 0.89, "HSE06, relaxed": 0.92}, "of_which_the_images'_correction_in_r²SCAN_eV": 0.07, "to_add_for_a_free_energy_eV": {"for its H, against 0.05 bar of H₂": {"100 °C": 0.44}}, "relaxed_at_+1,_in_r²SCAN_at_the_lower_cutoff": {"over_the_form_given_at_+1_eV": 0.89, "film's_furthest_atom_from_its_first_place_Å": 1.58}}], "level_(+1/−1)_from_the_conduction_edge_eV": {"r²SCAN": 1.38, "HSE06": 1.28, "DD-PBE0": 1.03, "HISS": 1.04, "HSE06, relaxed": 1.25}, "that_level_with_each_form_at_−1_eV": {"searched as H⁻ on metal": {"r²SCAN": 1.66, "HSE06": 1.48, "DD-PBE0": 1.23, "HISS": 1.04, "HSE06, relaxed": 1.47}, "searched as a hydroxyl beside two trapped electrons": {"r²SCAN": 1.38, "HSE06": 1.28, "DD-PBE0": 1.03, "HISS": 1.04, "HSE06, relaxed": 1.25}}, "stable_charge_at_the_conduction_edge,_before_any_hop": {"r²SCAN": "+1", "HSE06": "+1", "DD-PBE0": "+1", "HISS": "+1", "HSE06, relaxed": "+1"}, "those_methods_agree_on_it": true, "notes": ["In the first form at −1, the film doesn't go back once the defect is undone, but in r²SCAN stays 0.10 eV over where it began.", "In the second form at −1, in r²SCAN, HSE06, HISS and relaxed HSE06, the highest filled level lies over the conduction edge or within 0.3 eV of it, so in a larger cell the band may take its electrons.", "In the second form at −1, a start whose charge was trapped further off, and so doesn't count as this defect's, lay 0.3 eV lower in the search."], "note_on_the_runs": "A run of rough relaxations has up to four, with the time of all and the steps of the longest.", "run_times": ["rough r²SCAN relaxations of a search, in our DFT code, 56 runs (150 to 151 atoms): 46 to 1,517 s each on 4 vCPUs (AMD EPYC, Intel Xeon).", "relaxations with a learned potential, and not DFT, 2 runs (151 atoms): 5 to 6 s each on one shared H100.", "r²SCAN relaxation and single point, in our DFT code, 5 runs (150 to 151 atoms): 121 to 314 s each on 8 vCPUs (AMD EPYC, Intel Xeon).", "single points in HSE06, DD-PBE0, HISS, with the search for lower states, in our DFT code, 3 runs (151 atoms): 631 to 1,015 s each on 16 vCPUs (AMD EPYC).", "HSE06 relaxation and single point, in our DFT code, 3 runs (151 atoms): 483 to 545 s each on 16 vCPUs (AMD EPYC, Intel Xeon).", "r²SCAN force constants by finite differences, in our DFT code, 3 runs (151 atoms): 144 to 452 s each on 8 vCPUs (AMD EPYC).", "the molecule H₂ in each method, in our DFT code (2 atoms): 105 s on 8 vCPUs (AMD EPYC).", "single points in HSE06, DD-PBE0, HISS, with the search for lower states, in our DFT code (150 atoms): 45 s on one H100.", "HSE06 relaxation and single point, in our DFT code (150 atoms): 25 s on one H100.", "single points in r²SCAN, HSE06, DD-PBE0, HISS, with the search for lower states, in our DFT code (150 atoms): 3,987 s on 32 vCPUs (Intel Xeon).", "single points in HSE06, with the search for lower states, in our DFT code (150 atoms): 543 s on 32 vCPUs (AMD EPYC)."]}